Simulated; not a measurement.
{"formula": "Na2LiAs2", "space_group": "C2/m", "property": "band gap", "method": {"name": "HSE06, without phonons or spin–orbit coupling", "program": "dft", "known_error": "In our tests HSE06 closed several narrow gaps, of up to 0.3 eV, and an optical one of 0.75 eV. A zero can also be false where the real crystal has a lower symmetry."}, "values": {"band_gap_eV": 0.0}, "structure": {"cell": {"a": 11.059, "b": 4.359, "c": 10.249, "beta": 119.36}, "sites": [["Na", "4i", 0.01, 0, 0.1826], ["Na", "4i", 0.1896, 0, 0.6012], ["Li", "4i", 0.2749, 0, 0.1257], ["As", "4i", 0.3749, 0, 0.9398], ["As", "4i", 0.4884, 0, 0.61]], "relaxed_in": "r²SCAN", "starting_structure": "a calculated one from the Alexandria database"}, "ground_state": {"method": "r²SCAN", "program": "dft", "energy_above_hull_meV_per_atom": 39, "band_gap_eV": 0.0, "magnetic_order": "none"}, "run_times": {"this_property": ["HSE06 single point with band energies (10 atoms, 100 k-points, bands at 8 k-points): 28 s on 16 vCPUs (Intel Xeon)."]}}